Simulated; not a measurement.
{"formula": "ZrRh", "space_group": "Cmcm", "property": "surface energy and work function", "of": {"face": "(0 1 0)", "termination": "Zr, with Rh at 0.53 Å beneath it as cut"}, "method": {"name": "r²SCAN on a slab", "program": "dft", "known_error": "In our r²SCAN tests, work functions were 0.2 eV too low on average and up to 0.7 (37 faces of 16 crystals), and five elements' mean surface energies within 21% of measurement; compounds' are untested."}, "notes": ["The surface stress is rough: in our test on one face of a metal, it went from 0.8 to 1.9 N/m with the mesh and the thickness.", "The cut breaks 27.2 Zr–Zr (3.50 Å) and 13.6 Zr–Rh (2.69 Å) bonds per nm², for the two new faces together.", "The slab is bare and stoichiometric. A learned potential (PET-OMat) chose its cut and starting positions, from which r²SCAN relaxed it. A reconstruction may have been missed, and no other thickness was tried."], "values": {"surface_energy_J_per_m2": 1.76, "work_function_eV": 3.77, "tensile_surface_stress_averaged_over_directions_N_per_m": 1.6, "outer_atoms_move_out_from_slab_middle_A": {"Zr": -0.16}}, "structure": {"cell": {"a": 3.387, "b": 19.689, "c": 4.335}, "sites": [["Zr", "4c", 0, 0.0617, 0.25], ["Zr", "4c", 0, 0.8049, 0.25], ["Rh", "4c", 0, 0.4434, 0.25], ["Rh", "4c", 0, 0.6683, 0.25]], "relaxed_in": "r²SCAN", "starting_structure": "a calculated one from the Materials Project", "slab": {"atoms": 16, "thickness_A": 19.7, "surface_cell": {"a": 3.39, "b": 4.34, "gamma": 90.0}}}, "ground_state": {"method": "r²SCAN", "program": "dft", "energy_above_hull_meV_per_atom": 0, "magnetic_order": "none"}, "notes_on_the_results": {"notes": ["Another cut of this face gives 1.67 J/m²."]}, "run_times": {"this_property": ["The learned potential PET-OMat, first guess at the structure, which DFT may not use (8 atoms): 9 s on 4 vCPUs (AMD EPYC).", "The learned potential PET-OMat, screening and relaxations of candidate slabs, 3 runs (at most 112 atoms): from 18 s (1 face) to 2.2 min (14 faces) on 16 vCPUs, summing to 2.9 min.", "r²SCAN relaxation in a fixed cell, 4 runs (cell with vacuum): from 18 s (16 atoms, 99 k-points, 4 steps) to 48 s (24 atoms, 44 k-points, 6 steps) on 16 vCPUs (AMD EPYC), summing to 2.2 min.", "r²SCAN single point, 7 runs: from 18 s (8 atoms, 1,440 k-points) to 44 s (24 atoms, 80 k-points, cell with vacuum) on 16 vCPUs (AMD EPYC), summing to 3.2 min.", "Together these used 2.2 vCPU-hours.", "These runs were for 4 cuts of its faces together."]}}